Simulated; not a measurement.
{"material": "amorphous SiO₂/largely crystalline HfO₂ with an oxide layer of 75% Ba and 25% Eu", "family": "dipole layers between amorphous silica and largely crystalline hafnia", "design": {"dopant": "Eu", "codopant": "Ba", "share": 75}, "added_cations_1e14_per_cm2": {"Ba": 5.44, "Eu": 1.81}, "method": "Learned potentials made this structure. NEP89 quenched the two films, and PET-MAD relaxed them, and then, with every mass set to 25 u, melted the middle of the stack at 5000 K, held it at 3200 K for 4.5 ps, cooled it to 1400 K in 9 ps and then to 100 K, and relaxed it. r²SCAN in VASP at 420 eV (PAW, Γ point, dipole correction) then relaxed it for up to 12 steps, towards 0.12 eV/Å. Atoms tagged 0 stayed where the potentials put them, and those tagged 2 moved as one body. A threshold shift is the vacuum step of a blank, which is the same stack with a layer of HfO₂, less this stack's. The learned potential is poor for open 4f shells, so it melted Y in place of Eu, and only the DFT relaxation tells the two apart. There Eu is trivalent, with its 4f electrons held in the core, so their levels are left out of the gap. Our DFT code has no PAW file of Eu, Gd or Yb with 4f in the core, so VASP calculated these cells. The undoped ones are our DFT code's.", "check_against_measurements": "This method missed its check: for six elements, differences between mean shifts were 0.32 V off, where 0.25 was allowed and predicting no change gives 0.44. That supports a large change's direction, and not its size. The other quantities are unchecked. No measured shift was compared for Ba. No measured shift was compared for Eu.", "limits": "There is no silicon channel, gate metal or fixed charge, and the layer was put at the interface by hand. The potentials have no explicit long-range electrostatics. PET-MAD's energies favour large dipoles more than r²SCAN's do, so it probably exaggerates differences between layers. The slab's free faces can set its gap. The melt's height is fixed by an assumed volume for each oxide, which the added thickness mostly repeats.", "note": "This is one small glass. Its step scatters from glass to glass by 0.6 to 1.2 V, depending on the layer, so only the mean of many is a prediction. A state's shares are of its weight inside VASP's PAW spheres, and another division would give other shares.", "zero_of_the_shifts": "The blank only adds HfO₂ to HfO₂, which should shift nothing, yet its vacuum step lies 0.26 ± 0.05 V from that of the stack with no layer, for an unknown cause. So the zero of these shifts is unsure by about that much, and those from the blank were mostly more negative than the measured ones.", "threshold_shift_of_all_cells_V": {"mean": -1.198, "standard_error": 0.086, "cells": 127, "mean_from_the_stack_with_no_layer": -0.934}, "r2SCAN": {"vacuum_step_hafnia_less_silica_eV": -0.369, "slab_gap_eV": 4.194, "highest_filled_state_shares": {"Si": 0.0, "O": 0.9, "Hf": 0.09, "Eu": 0.0, "Ba": 0.0}, "lowest_empty_state_shares": {"Si": 0.06, "O": 0.3, "Hf": 0.46, "Eu": 0.07, "Ba": 0.11}, "threshold_shift_V": -0.593, "largest_force_left_eV_per_angstrom": 0.239, "dopants": {"Ba": {"effective_coordination_number": 5.91, "oxygen_bond_angstrom": 2.703, "share_of_its_oxygens_on_Si": 0.61, "share_of_its_oxygens_on_Hf": 0.52}, "Eu": {"effective_coordination_number": 5.25, "oxygen_bond_angstrom": 2.3, "share_of_its_oxygens_on_Si": 0.3, "share_of_its_oxygens_on_Hf": 0.8}}, "Si_O_Si_bridges": 41, "oxygens_on_one_Si": 14, "O_O_bonds": 0}, "structure_from_the_learned_potentials": {"cell_angstrom": [10.5, 10.5, 30.0], "elements": "Si O Si O O Si Si O Si O O O O Si O Si O O O O Si O Si O O Si Si Si O O O O Si O O Si O O O Si O O O Si O Si O O O O O O O Si Si O O O O O O O Si Si Si O Si O O Si O O Hf Hf Hf Hf Hf O O O Hf Hf O Hf Hf O O O O O O Hf O O O O O O Hf Hf O Hf O O O O O O Hf O O O Hf O Hf O Hf Hf O O O O O Hf O Hf O O O O O Hf Hf O Hf Hf O O O O O O O O O Eu Eu Ba Ba O O Ba O O O O Ba Ba O Ba O", "tags": "11110010100100000000010111100001010100101010001010110011000111111111001122212222211122112112121211111212111212122212112122121212122112212111212211111111111111111", "positions_angstrom": [[8.047, 5.284, 8.766], [3.222, 1.936, 12.366], [9.67, 4.535, 14.22], [7.231, 1.505, 12.762], [0.617, 8.298, 5.949], [5.634, 7.336, 8.629], [5.818, 9.972, 16.961], [6.863, 6.361, 9.079], [0.288, 9.697, 12.445], [8.092, 10.269, 8.025], [0.619, 5.64, 6.084], [5.096, 8.047, 9.971], [3.835, 1.949, 5.458], [0.667, 4.243, 6.914], [4.625, 6.351, 7.803], [8.202, 0.136, 6.43], [4.425, 3.103, 7.7], [7.179, 9.641, 5.618], [0.771, 4.534, 8.513], [8.822, 2.155, 8.659], [4.677, 1.736, 8.538], [4.278, 5.608, 12.239], [8.435, 2.931, 7.292], [2.69, 8.959, 9.372], [8.313, 4.668, 10.284], [2.899, 6.236, 11.809], [3.209, 1.156, 10.989], [1.352, 7.004, 6.544], [7.817, 1.752, 6.308], [5.42, 7.312, 5.457], [9.778, 3.491, 6.592], [0.434, 9.358, 10.785], [3.579, 0.453, 6.101], [9.24, 10.151, 12.68], [2.006, 3.444, 6.482], [3.774, 8.78, 10.537], [9.753, 10.49, 5.95], [1.272, 7.04, 8.178], [3.154, 7.894, 11.732], [5.799, 8.831, 6.023], [4.046, 10.235, 11.188], [2.869, 7.014, 5.996], [1.314, 0.277, 12.928], [7.788, 0.97, 9.073], [6.238, 1.427, 8.862], [0.658, 9.84, 6.446], [9.197, 6.189, 8.209], [2.009, 0.063, 5.892], [10.4, 6.201, 10.565], [0.725, 9.852, 8.055], [8.037, 0.336, 10.512], [10.249, 6.1, 14.684], [3.978, 0.544, 7.679], [3.627, 3.347, 6.304], [1.044, 7.033, 14.191], [6.838, 9.326, 12.4], [5.976, 8.555, 7.616], [4.214, 4.76, 5.705], [7.401, 4.099, 7.815], [1.9, 6.185, 13.128], [0.413, 8.325, 13.374], [4.104, 2.07, 10.0], [9.127, 5.532, 11.43], [0.979, 5.905, 9.355], [7.708, 0.132, 12.142], [4.407, 9.338, 17.502], [1.388, 9.905, 9.538], [9.626, 4.527, 12.589], [4.566, 9.791, 5.54], [4.319, 6.324, 6.2], [1.87, 0.848, 10.088], [2.314, 5.806, 10.348], [6.902, 4.349, 23.011], [9.49, 2.596, 24.11], [4.239, 9.598, 24.102], [2.778, 0.972, 14.221], [9.492, 9.595, 24.107], [8.343, 0.849, 24.535], [5.493, 6.096, 22.527], [2.771, 6.098, 22.722], [1.656, 4.349, 23.014], [5.722, 5.892, 20.36], [9.979, 8.689, 16.777], [0.49, 2.542, 20.394], [9.489, 6.094, 24.109], [5.533, 4.351, 24.486], [6.756, 7.645, 20.631], [1.654, 4.373, 20.814], [0.283, 7.85, 24.476], [4.296, 3.041, 18.796], [3.317, 9.677, 14.676], [1.656, 7.849, 23.006], [3.934, 5.794, 19.697], [8.341, 4.349, 24.538], [5.628, 1.102, 17.132], [0.282, 4.344, 24.484], [0.977, 9.984, 18.515], [1.52, 0.792, 20.917], [4.552, 2.894, 16.73], [2.801, 4.392, 18.834], [6.893, 1.194, 20.804], [6.905, 7.843, 23.008], [0.178, 3.392, 14.648], [2.768, 2.6, 22.726], [9.581, 4.088, 20.402], [4.285, 2.186, 14.836], [9.758, 4.668, 17.054], [0.244, 2.591, 22.528], [7.891, 2.743, 20.079], [8.023, 6.094, 22.716], [6.662, 6.007, 18.57], [5.49, 2.606, 22.526], [6.906, 0.848, 23.008], [2.768, 9.599, 22.714], [0.442, 9.558, 20.417], [5.532, 0.85, 24.475], [9.5, 10.26, 17.882], [7.748, 7.761, 18.848], [8.342, 7.841, 24.535], [1.272, 5.917, 18.539], [8.018, 2.6, 22.721], [3.092, 7.852, 24.533], [9.52, 1.417, 19.663], [4.239, 2.6, 24.112], [9.466, 6.723, 19.077], [1.653, 0.848, 23.008], [9.533, 1.271, 16.69], [3.092, 0.847, 24.534], [1.179, 7.769, 20.823], [0.241, 9.6, 22.522], [5.533, 7.849, 24.479], [10.351, 6.567, 17.124], [7.638, 4.846, 17.015], [3.092, 4.352, 24.543], [4.241, 6.099, 24.112], [0.257, 5.865, 20.352], [5.492, 9.594, 22.519], [7.186, 9.539, 17.914], [1.431, 2.822, 18.728], [6.764, 4.289, 20.897], [0.248, 6.094, 22.529], [1.913, 1.011, 16.013], [0.282, 0.843, 24.482], [8.015, 9.596, 22.726], [7.578, 3.249, 18.232], [2.339, 9.416, 16.668], [0.671, 2.797, 16.639], [8.642, 8.221, 9.867], [8.342, 8.113, 14.42], [5.912, 4.166, 16.18], [9.134, 9.203, 19.693], [4.999, 8.098, 13.704], [2.828, 3.995, 16.831], [6.317, 9.56, 15.48], [8.25, 6.827, 16.832], [8.187, 4.465, 14.888], [5.394, 3.448, 12.683], [4.556, 0.804, 20.105], [8.324, 6.76, 12.047], [7.536, 1.792, 15.259], [1.61, 7.397, 15.674]]}, "structure_after_r2SCAN": {"cell_angstrom": [10.5, 10.5, 30.0], "elements": "Si O Si O O Si Si O Si O O O O Si O Si O O O O Si O Si O O Si Si Si O O O O Si O O Si O O O Si O O O Si O Si O O O O O O O Si Si O O O O O O O Si Si Si O Si O O Si O O Hf Hf Hf Hf Hf O O O Hf Hf O Hf Hf O O O O O O Hf O O O O O O Hf Hf O Hf O O O O O O Hf O O O Hf O Hf O Hf Hf O O O O O Hf O Hf O O O O O Hf Hf O Hf Hf O O O O O O O O O Eu Eu Ba Ba O O Ba O O O O Ba Ba O Ba O", "tags": "11110010100100000000010111100001010100101010001010110011000111111111001122212222211122112112121211111212111212122212112122121212122112212111212211111111111111111", "positions_angstrom": [[8.052, 5.311, 8.707], [3.278, 1.908, 12.383], [9.857, 4.273, 14.025], [7.38, 1.384, 12.72], [0.617, 8.298, 5.949], [5.634, 7.336, 8.629], [6.163, 9.595, 16.829], [6.863, 6.361, 9.079], [0.455, 9.512, 12.415], [8.092, 10.269, 8.025], [0.619, 5.64, 6.084], [5.142, 8.062, 9.977], [3.835, 1.949, 5.458], [0.667, 4.243, 6.914], [4.625, 6.351, 7.803], [8.202, 0.136, 6.43], [4.425, 3.103, 7.7], [7.179, 9.641, 5.618], [0.771, 4.534, 8.513], [8.822, 2.155, 8.659], [4.677, 1.736, 8.538], [4.484, 5.521, 12.052], [8.435, 2.931, 7.292], [2.751, 8.958, 9.329], [8.397, 4.664, 10.182], [3.074, 6.121, 11.678], [3.203, 1.15, 10.994], [1.352, 7.004, 6.544], [7.817, 1.752, 6.308], [5.42, 7.312, 5.457], [9.778, 3.491, 6.592], [0.522, 9.23, 10.748], [3.579, 0.453, 6.101], [9.43, 10.054, 12.673], [2.006, 3.444, 6.482], [3.8, 8.766, 10.528], [9.753, 10.49, 5.95], [1.272, 7.04, 8.178], [3.224, 7.794, 11.674], [5.799, 8.831, 6.023], [4.05, 10.218, 11.196], [2.869, 7.014, 5.996], [1.575, 0.005, 12.88], [7.788, 0.97, 9.073], [6.238, 1.427, 8.862], [0.658, 9.84, 6.446], [9.155, 6.24, 8.099], [2.009, 0.063, 5.892], [10.488, 6.187, 10.512], [0.725, 9.852, 8.055], [8.189, 0.329, 10.471], [10.451, 5.82, 14.518], [3.978, 0.544, 7.679], [3.627, 3.347, 6.304], [1.233, 6.769, 14.038], [7.062, 9.2, 12.189], [5.976, 8.555, 7.616], [4.214, 4.76, 5.705], [7.401, 4.099, 7.815], [2.055, 5.93, 12.946], [0.576, 8.097, 13.284], [4.095, 2.056, 9.996], [9.234, 5.452, 11.348], [1.078, 5.885, 9.339], [7.909, 0.041, 12.083], [4.811, 8.867, 17.392], [1.425, 9.871, 9.518], [9.772, 4.367, 12.4], [4.566, 9.791, 5.54], [4.319, 6.324, 6.2], [1.871, 0.818, 10.09], [2.453, 5.731, 10.226], [7.292, 3.894, 22.718], [9.879, 2.141, 23.817], [4.629, 9.143, 23.81], [3.153, 0.615, 14.072], [9.881, 9.14, 23.814], [8.732, 0.394, 24.242], [5.883, 5.642, 22.234], [3.161, 5.643, 22.429], [2.045, 3.894, 22.721], [6.066, 5.459, 20.11], [10.246, 8.274, 16.647], [0.87, 2.097, 20.115], [9.878, 5.639, 23.816], [5.923, 3.896, 24.193], [7.122, 7.192, 20.401], [2.018, 3.937, 20.544], [0.672, 7.396, 24.183], [4.615, 2.673, 18.592], [3.657, 9.297, 14.472], [2.045, 7.394, 22.713], [4.28, 5.424, 19.436], [8.731, 3.894, 24.245], [5.906, 0.702, 17.042], [0.672, 3.889, 24.191], [1.298, 9.604, 18.278], [1.882, 0.35, 20.638], [4.831, 2.472, 16.562], [3.132, 4.036, 18.592], [7.304, 0.761, 20.516], [7.294, 7.389, 22.715], [0.366, 3.108, 14.387], [3.158, 2.146, 22.433], [9.954, 3.631, 20.142], [4.719, 1.744, 14.651], [10.021, 4.314, 16.818], [0.634, 2.136, 22.235], [8.265, 2.332, 19.804], [8.413, 5.64, 22.423], [7.0, 5.606, 18.347], [5.88, 2.152, 22.233], [7.296, 0.394, 22.715], [3.158, 9.144, 22.421], [0.827, 9.096, 20.164], [5.921, 0.395, 24.182], [9.819, 9.893, 17.712], [8.107, 7.366, 18.642], [8.732, 7.386, 24.242], [1.576, 5.486, 18.279], [8.408, 2.145, 22.428], [3.482, 7.397, 24.24], [9.89, 1.009, 19.344], [4.629, 2.145, 23.819], [9.786, 6.296, 18.887], [2.043, 0.393, 22.715], [9.898, 0.793, 16.395], [3.482, 0.392, 24.24], [1.556, 7.312, 20.547], [0.631, 9.145, 22.229], [5.923, 7.394, 24.186], [10.642, 6.194, 16.927], [7.92, 4.483, 16.818], [3.481, 3.897, 24.25], [4.63, 5.644, 23.819], [0.597, 5.415, 20.103], [5.881, 9.139, 22.226], [7.56, 9.174, 17.728], [1.805, 2.43, 18.471], [7.132, 3.852, 20.613], [0.638, 5.639, 22.236], [2.387, 0.695, 15.869], [0.672, 0.389, 24.189], [8.405, 9.141, 22.433], [7.949, 2.821, 17.953], [2.738, 8.998, 16.52], [0.957, 2.439, 16.385], [8.692, 8.198, 9.846], [8.6, 7.9, 14.411], [6.196, 3.734, 16.032], [9.508, 8.774, 19.488], [5.364, 7.847, 13.405], [3.186, 3.643, 16.589], [6.622, 9.258, 15.32], [8.532, 6.464, 16.649], [8.38, 4.193, 14.7], [5.584, 3.313, 12.723], [4.926, 0.435, 19.914], [8.429, 6.643, 12.032], [7.814, 1.465, 15.187], [1.859, 7.04, 15.51]]}, "run_times": ["melt and quench of 2 cells with the learned potential PET-MAD, 64 runs (161 atoms): 1,944 to 5,264 s each on 4 vCPUs (AMD EPYC, Intel Xeon).", "r²SCAN relaxation in VASP, 128 runs (161 atoms): 1,142 to 6,429 s each on 16 vCPUs (AMD EPYC, Intel Xeon).", "HSE06 single point in VASP, 4 runs (161 atoms): 1,401 to 2,580 s each on 16 vCPUs (AMD EPYC)."]}